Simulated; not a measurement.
{"formula": "MoTeS", "space_group": "R3m", "property": "infrared spectrum", "method": {"name": "r²SCAN+rVV10, from the harmonic vibrations at Γ and the Born charges, with the response to a field in r²SCAN", "program": "dft", "known_error": "In our tests of r²SCAN on 200 measured infrared and Raman lines of 41 crystals, half of the frequencies were within 1.6% and nine in ten within 7%, soft ones worst, but no intensity was compared with a measurement."}, "notes": ["By symmetry, the optical modes are 2A1 + 2E, seen in both Raman and infrared spectra.", "Only a few kinds of bond are examined in naming a mode's motion, so it may also stretch others.", "The lines are at their harmonic, transverse frequencies. Stability away from Γ wasn't calculated. Intensities are areas, averaged over directions and for a mole of the formula as it's written. A relative one has the largest as 100. Brackets give the direction of the field that is absorbed. Only the main shares of the kinetic energy are given.", "The values leave out spin–orbit coupling.", "The remaining notes are on the crystal's structure and ground state.", "Without spin–orbit coupling, a narrow gap in r²SCAN+rVV10 of a compound of Sb, Te, Hg or Tl can be too wide as well as too narrow."], "caution": "Some of these results are doubtful; see the notes after them.", "values": {"infrared_active_lines": 4, "strongest_line_cm-1": 164, "its_intensity_km_per_mol": 76.5, "total_intensity_km_per_mol": 162, "highest_polar_longitudinal_frequency_cm-1": 417, "lines": [{"frequency_cm-1": 164, "symmetry": "E (⊥ c)", "relative_intensity": 100, "raman_active": true, "kinetic_energy": "Te 49%, Mo 27%, S 24%"}, {"frequency_cm-1": 236, "symmetry": "A1 (∥ c)", "relative_intensity": 16, "raman_active": true, "kinetic_energy": "Te 50%, Mo 33%, S 17%"}, {"frequency_cm-1": 335, "symmetry": "E (⊥ c)", "relative_intensity": 93, "raman_active": true, "kinetic_energy": "S 64%, Mo 35%", "motion": "stretches Mo–S"}, {"frequency_cm-1": 417, "symmetry": "A1 (∥ c)", "relative_intensity": 3, "raman_active": true, "kinetic_energy": "S 71%, Mo 29%", "motion": "stretches Mo–S"}]}, "structure": {"cell": {"a": 3.355, "c": 19.643}, "sites": [["Mo", "3a", 0, 0, 0], ["Te", "3a", 0, 0, 0.4298], ["S", "3a", 0, 0, 0.2588]], "relaxed_in": "r²SCAN+rVV10", "starting_structure": "a calculated one from the Open Quantum Materials Database"}, "ground_state": {"method": "r²SCAN+rVV10", "program": "dft", "energy_above_hull_meV_per_atom": 56, "magnetic_order": "none"}, "notes_on_the_results": {"notes": ["The second strongest line, at 335 cm⁻¹, is 93% as strong as the strongest, so a small error could make them change places.", "The Born charges, as means over directions and each element's atoms, are −1.71 for Mo, 1.51 for Te and 0.21 for S. A line's dipole needn't follow from the mean Born charges, since their principal values run from −2.12 to −0.90 for Mo and from 0.91 to 1.81 for Te."]}, "run_times": {"this_property": ["r²SCAN+rVV10 finite-difference Γ-point phonons with their ground state (3 atoms, 256 k-points): 42 s on 4 vCPUs (Intel Xeon).", "r²SCAN DFPT permittivity and Born charges with their ground state (3 atoms, 256 k-points, further k-points of its own for the field's response): 37 s on 4 vCPUs (Intel Xeon).", "Together these used 5.3 vCPU-minutes."]}}